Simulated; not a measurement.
{"formula": "MgMnSnS4", "space_group": "Imma", "property": "magnetic moments under pressure", "method": {"name": "r²SCAN, from cells of slightly less and more volume with the shape and atoms relaxed, at 0 K", "program": "dft", "known_error": "In our tests of r²SCAN on three strongly magnetic metals, the net moment's fall with pressure was within 12% of the measured one in two of them, but three times too small in YFe₂, and in 29 crystals whose d ln m/d ln V was 1 or more, another meta-GGA found no magnetic order in half, and typically differed by a factor of two in the rest."}, "notes": ["The values leave out spin–orbit coupling.", "The remaining notes are on the crystal's structure and ground state.", "r²SCAN can give a metal moments that are too large, or that the real one lacks, and can choose the wrong order."], "caution": "The crystal's structure or ground state is in some doubt; see the notes after the results.", "structure": {"cell": {"a": 7.475, "b": 7.615, "c": 10.586}, "sites": [["Mg", "4e", 0, 0.25, 0.6424], ["Mn", "4c", 0.25, 0.25, 0.25], ["Sn", "4a", 0, 0, 0], ["S", "8h", 0, 0.0211, 0.2375], ["S", "8i", 0.2387, 0.25, 0.0049]], "relaxed_in": "r²SCAN", "starting_structure": "a calculated one from the Alexandria database"}, "values": {"log_moment_slope_with_log_volume": 0.2, "hydrostatic_bulk_modulus_GPa": 66.7}, "ground_state": {"method": "r²SCAN", "program": "dft", "energy_above_hull_meV_per_atom": 37, "magnetic_order": "antiferromagnetic"}, "notes_on_the_results": {"notes": ["With 2% less and more volume (steps of 0.02 in ln V), and the shape and atoms relaxed, in the same magnetic order, the pressure changes by +1.40 and −1.27 GPa, which is a bulk modulus of 66.7 GPa. Each 1% of volume changes a by 0.43%, b by 0.32% and c by 0.24%.", "The integral of the spin density's size, which is 0.70 μB per atom, changes by −0.38% when squeezed and by +0.42% when stretched, so d ln m/d ln V is 0.20.", "The remaining notes are on the crystal's structure and ground state.", "The ground state's bands, in r²SCAN, touch or overlap only slightly, and that functional can close a real gap."]}, "run_times": {"this_property": ["r²SCAN relaxation in a fixed cell, 8 runs (28 atoms, 150 k-points, spin-polarised): from 45 s (1 step) to 2.1 min (4 steps) on 16 vCPUs, summing to 10 min."]}}